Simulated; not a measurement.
{"formula": "CuS2F", "space_group": "C222_1", "property": "Seebeck coefficient against doping and temperature", "of": {"carriers": "electrons"}, "method": {"name": "Boltzmann equation at a constant relaxation time, on r²SCAN's bands with spin–orbit coupling and without rVV10", "program": "The DFT code and BoltzTraP2 26.3.1", "known_error": "In our tests on six undoped semimetals at 300 K, it had the wrong sign in four, and missed the measured coefficients by 9 to 177 μV/K. In later tests with the DFT code on ScAs and WSi₂, whose bands overlap by over 1 eV, it had the right signs, and missed their small coefficients by up to 7 μV/K. Our only test on a doped crystal whose bands overlap by over 0.1 eV in r²SCAN was Cu₃SbSe₄, which is really a semiconductor, and there it missed measured coefficients by up to 340 μV/K."}, "notes": ["Each mass is that of one parabolic band with as many electrons and the same conductivity or Seebeck coefficient. Those are of the electrons alone, and count the undoped crystal's own among them.", "The values without an axis are for grains of all orientations side by side.", "While one sign of carrier conducts, the coefficient depends on how the relaxation time changes with energy, and not on its length. The second set of values has scattering in proportion to the density of states, which in doped crystals missed measurements by more, nearly always falling short, and sometimes had the wrong sign. Among undoped semimetals it had the measured sign in CoSi, NbP, NbAs, TaAs and ScAs, but on r²SCAN's bands not in Fe₂VAl.", "Doping only moves the Fermi level in the static crystal's bands, which is crude at 10²¹ per cm³. Phonon drag and polarons are left out, and whether the crystal can be so doped or so heated isn't calculated."], "caution": "Some of these results are doubtful; see the notes after them.", "structure": {"cell": {"a": 7.384, "b": 6.614, "c": 5.152}, "sites": [["Cu", "4a", 0.1818, 0, 0], ["S", "8c", 0.1278, 0.3584, 0.7884], ["F", "4b", 0, 0.0987, 0.25]], "relaxed_in": "r²SCAN+rVV10", "starting_structure": "a calculated one from the Alexandria database"}, "values": {"net_doping_per_cm3": [1e+18, 1e+19, 1e+20, 1e+21], "seebeck_coefficient_microvolt_per_K": {"300 K": [-4, -4, -5, -6], "600 K": [-8, -8, -9, -12], "900 K": [-12, -12, -13, -18]}, "seebeck_coefficient_with_scattering_by_density_of_states_microvolt_per_K": {"300 K": [0, 0, 0, 1], "600 K": [0, 0, 0, 2], "900 K": [-1, -1, -1, 2]}, "seebeck_coefficient_by_axis_microvolt_per_K": {"a": {"300 K": [-12, -12, -12, -12], "600 K": [-22, -22, -22, -24], "900 K": [-30, -30, -30, -34]}, "b": {"300 K": [6, 6, 6, 5], "600 K": [12, 12, 12, 10], "900 K": [16, 16, 15, 13]}, "c": {"300 K": [-16, -16, -16, -14], "600 K": [-31, -31, -31, -28], "900 K": [-44, -44, -44, -41]}}, "conductivity_over_relaxation_time_1e18_per_ohm_m_s": {"300 K": [87, 87, 88, 95], "600 K": [88, 88, 88, 96], "900 K": [89, 89, 89, 97]}, "conductivity_over_relaxation_time_by_axis_1e18_per_ohm_m_s": {"a": {"300 K": [52, 52, 53, 64], "600 K": [53, 53, 54, 65], "900 K": [54, 54, 55, 65]}, "b": {"300 K": [130, 130, 130, 110], "600 K": [130, 130, 130, 120], "900 K": [130, 130, 130, 120]}, "c": {"300 K": [82, 83, 85, 110], "600 K": [83, 83, 85, 110], "900 K": [84, 84, 86, 110]}}, "undoped_seebeck_coefficient_microvolt_per_K": {"300 K": -4, "600 K": -8, "900 K": -12}, "undoped_seebeck_coefficient_with_scattering_by_density_of_states_microvolt_per_K": {"300 K": 0, "600 K": 0, "900 K": -1}, "undoped_seebeck_coefficient_by_axis_microvolt_per_K": {"a": {"300 K": -12, "600 K": -22, "900 K": -30}, "b": {"300 K": 6, "600 K": 12, "900 K": 16}, "c": {"300 K": -16, "600 K": -31, "900 K": -44}}, "undoped_conductivity_over_relaxation_time_1e18_per_ohm_m_s": {"300 K": 87, "600 K": 88, "900 K": 89}, "undoped_conductivity_over_relaxation_time_by_axis_1e18_per_ohm_m_s": {"a": {"300 K": 52, "600 K": 53, "900 K": 54}, "b": {"300 K": 130, "600 K": 130, "900 K": 130}, "c": {"300 K": 82, "600 K": 83, "900 K": 84}}, "undoped_carriers_of_each_sign_per_cm3": {"300 K": 8.9e+20, "600 K": 9.2e+20, "900 K": 9.7e+20}, "fermi_level_above_the_conduction_band_bottom_eV": {"300 K": [0.54, 0.54, 0.56, 0.67], "600 K": [0.54, 0.54, 0.55, 0.67], "900 K": [0.54, 0.54, 0.55, 0.66]}, "conductivity_mass_in_electron_masses": {"300 K": [0.54, 0.54, 0.54, 0.61], "600 K": [0.55, 0.55, 0.56, 0.62], "900 K": [0.57, 0.57, 0.58, 0.65]}, "seebeck_mass_in_electron_masses": {"300 K": [0.83, 0.83, 0.83, 0.87], "600 K": [0.83, 0.83, 0.83, 0.88], "900 K": [0.83, 0.83, 0.84, 0.89]}, "highest_power_factor_over_relaxation_time_1e10_W_per_m_K2_s": {"300 K": 0.33, "600 K": 1.3, "900 K": 3.0}, "doping_at_that_power_factor_per_cm3": {"300 K": 1e+21, "600 K": 1e+21, "900 K": 1e+21}, "seebeck_coefficient_at_that_power_factor_microvolt_per_K": {"300 K": -6, "600 K": -12, "900 K": -18}, "overlap_of_these_bands_eV": 0.97}, "ground_state": {"method": "r²SCAN+rVV10", "program": "dft", "energy_above_hull_meV_per_atom": 36, "magnetic_order": "none"}, "notes_on_the_results": {"notes": ["The undoped crystal's own electrons and holes change the coefficient by 10 μV/K or more up to 10²¹ per cm³ at 300 K, up to 10²¹ at 600 K and up to 10²¹ at 900 K, and the second set's often at heavier doping and lower temperature too. Those values hang on the overlap, and on giving electrons and holes the same relaxation time. r²SCAN can close a real gap. HSE06 gives these bands no gap.", "The bands have an overlap of 0.97 eV, against an overlap of 0.94 eV without spin–orbit coupling. A narrow gap or an overlap can change much with the method, and these results with it.", "Within 0.3 eV of their bottom, the conduction bands have minima at a point near k = (0.17, 0, 0) (2 valleys). Here k is in the reciprocal axes of the conventional cell. Valleys with a barrier of under 15 meV between them count as one.", "BoltzTraP2 interpolated the bands from 826 k-points that symmetry leaves distinct, and misses further points in and around the overlap by about 1 meV.", "If the real crystal has a gap, even HSE06 may leave it too narrow or closed, since the structure was relaxed without one, which can move the bonds that set it.", "The undoped values hang on the overlap, and the coefficient above all on the assumption that electrons and holes have the same relaxation time.", "The highest power factor is sought among the dopings of 10¹⁷ to 10²¹ per cm³ that give the coefficient the carriers' own sign, and leave the Fermi level within 0.5 eV of the overlap. At 300, 600 and 900 K it is still rising at one of those limits. At 300, 600 and 900 K its coefficient is under 100 μV/K in size, so the carriers' own conduction of heat would leave a poor thermoelectric.", "The remaining notes are on the crystal's structure and ground state.", "The crystal's strongest bonds, judged by their lengths, formed layers before its relaxation, and now form a three-dimensional network."]}, "run_times": {"this_property": ["r²SCAN single point, 2 runs (8 atoms): 10 s (105 k-points) and 31 s (700 k-points) on 4 vCPUs (Intel Xeon).", "r²SCAN single point with band energies (8 atoms, 360 k-points, bands at 275 k-points): 12 s on 16 vCPUs (Intel Xeon).", "r²SCAN+SOC single point with band energies, 4 runs (8 atoms, 392 k-points): from 30 s (bands at 63 k-points) to 72 s (bands at 261 k-points) on 16 vCPUs, summing to 3.4 min.", "BoltzTraP2, band interpolation and Boltzmann transport (8 atoms, 14 bands, 826 irreducible k-points): 32 s on 4 vCPUs (AMD EPYC).", "BoltzTraP2, band interpolation and search for valleys (8 atoms, 14 bands, 826 irreducible k-points): 25 s on 4 vCPUs (AMD EPYC).", "Together these used 64 vCPU-minutes."]}}